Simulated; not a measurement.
{"subject": "A step of wet etching: the Si–Si bond of Si(OH)–Si across the dimer of a nine-atom cage cut from Si(100) and capped with H, attacked in water by HF₂⁻, with 3 further water molecules", "context": "The cluster is a free molecule that stands for one site of silicon, with no lattice to hold it. The etchant is met in buffered and dilute HF. Clusters and etchants are crossed systematically, so this needn't be a workable etch, and one step's rate isn't a film's etch rate.", "cluster_smiles": "O[Si:1]12[SiH2][SiH]3[SiH2][SiH]([SiH2]1)[SiH2][SiH:2]2[SiH2]3", "etchant_smiles": "[F-:3].F", "numbered_atoms": "1 is the centre, 2 leaves it, and 3 or an atom like it attacks. Protons on N, O, S and halogens are free to move, so the names are of the starting forms.", "total_charge": -1, "method": {"search": "A learned potential (OrbMol-v2), with a correction for the solvent that we fitted to DFT, searched at random for the complexes, intermediates and saddles, with protons passing directly or by way of the other molecules. It kept only paths on which the named etchant breaks the named bond, though a water may bind the centre too, and which leave the cluster's other bonds whole. So an attack by another of the molecules, on another bond or on a capping group may be faster. Most of that search ran on a quicker network that we taught to copy the potential, which then refined the lowest. All structures are closed shells, so no path by way of radicals, or of the solid's own electrons and holes, was searched.", "structures_and_vibrations": "B3LYP-D4 in PySCF, in a C-PCM continuum of water with SMD's radii (but at least 2 Å for metals), then converged the lowest candidates, followed each saddle downhill to both its ends by relaxations in short steps, and gave the vibrations, by differences of its forces. Its basis is def2-SVP on H to F, and def2-TZVP on heavier atoms without the main groups' f functions, with diffuse functions on N, chalcogens and halogens. Every structure, vibration and energy here is from DFT or beyond. ", "energies": "Final energies are single points by PySCF, in the def2-TZVPD basis with density fitting, in SMD's continuum of water at 25 °C, with SMD18's radii for Br and I and at least 2 Å for each metal. Elements past Kr have def2's scalar-relativistic core potentials, and there is no other relativity, no spin–orbit coupling and no counterpoise correction. The second continuum is C-PCM, with 1.2 times the van der Waals radii (1.32 Å for H, and at least 2.4 Å for metals) and no surface tensions. The values in a vacuum are on the same structures. There most ions with two or more negative charges don't bind their last electrons, which only the basis holds in. CCSD(T) is a composite estimate of its basis limit in a vacuum, with ωB97M-V's solvation energy added: Hartree–Fock in quadruple zeta, MP2's correlation extrapolated from triple and quadruple zeta (both by PySCF), and Psi4's DLPNO-CCSD(T) less its local MP2 in triple zeta, with its normal cut-offs, but for a tight one on pairs and looser ones on triples. The bases are jun-cc-pV(n+d)Z for H, B to F and Al to Cl, cc-pwCVnZ for the d block, and aug-cc-pwCVnZ less its highest diffuse shell for the heavier p block, with core potentials from Cu on. The d block's outer cores and the heavier p block's d shells are correlated, and other cores are frozen. On 14 small reactions of ours, the local approximation was 0.014 eV (0.6% of their mean size) from canonical CCSD(T) on average, and at most 0.04 eV (3%), and bound every complex a little too weakly.", "charges_and_bond_orders": "Charges, Wiberg's bond orders (both in intrinsic atomic orbitals) and frontier levels are ωB97M-V's in SMD. Atoms are numbered by their lines in that point's own structure, and angles are in degrees.", "free_energies": "A free energy adds to each method's energy the zero-point and thermal terms of a rigid rotor and harmonic oscillator, with Grimme's free-rotor entropy for soft modes, at 1 mol/L. Each state is the lowest arrangement that was found for it, with no symmetry number or entropy of conformers, so values are for one bond. Changes of conformer and of hydrogen bonds, the moves of protons away from an intermediate's centre or within the reactants' and products' complexes, and a metal's uptake of water are all taken to be fast.", "barriers_and_rates": "The barrier is the largest rise in free energy along the path, from the separate reactants, their complex, or any intermediate that is reached before that rise's top. B3LYP-D4, with estimated thermal terms, judges which minima off the path are so reached. But where such a minimum seemed deep enough to raise the barrier, and its way in lay within about 30 kJ/mol of that top, ωB97M-V at 25 °C settles it for all methods. Every method's barrier is along the path that is lowest by ωB97M-V, which needn't be its own lowest. Rates are Eyring's, with no tunnelling or recrossing. The continuum is that of pure water at 25 °C at every temperature, which is a rough stand-in for a hot or concentrated bath, and its own entropy is counted in the energy. Bringing molecules together costs a gas's entropy here, so a barrier from the separate reactants probably grows too fast with temperature, by roughly 15 kJ/mol in 100 K, and these rates give no reliable activation energy."}, "known_errors": "These calculations missed their check against measurements, in every method. On 31 measured rates of molecules in water, ωB97M-V's barriers are 13 kJ/mol (17%) off on average, which is over a hundredfold in rate. It orders 49 of 53 clearly different pairs of molecules' rates rightly, but its differences are about as far off as the measured ones are large. Against 19 etch rates of Si, Ge and their compounds, each taken as one site's barrier, it's 27 kJ/mol (30%) off, and orders only 16 of 21 clear pairs rightly, so it doesn't predict selectivities. Its 22 activation energies are 30 kJ/mol (51%) too low on average. No molecule tested an oxidation, fluoride's attack on Si, or any bond of Si or Ge but Si–O, and nothing tested HfO₂, ZrO₂, a low-k film or any III–V compound but AlN. For Si–Si and Si–H bonds, ωB97M-V's barriers are 4 kJ/mol (5%) off on average against five etch rates of silicon, in baths with no oxidant. In our own tests, three new searches in place of the one, with an earlier and less thorough way of following them up, moved 102 barriers by 4 kJ/mol (6%) on average, 13 of them by over 10, and by at most 26. Converging and vibrating the structures again in a triple-zeta basis on every atom moved 21 smaller cases' barriers by 1.2 kJ/mol (1.4%) on average, and by at most 4. The forces leave out the grid's response. Adding it, on a finer grid, moved 34 structures' free energies by 0.3 kJ/mol on average (0.4% of a typical barrier), and by at most 3.", "separate_reactants": {"about": "The zero of every level is the cluster alone at 1 mol/L, and the etchant together with its waters at 1 mol/L, each in the continuum. The etchant's waters are arranged as in a further search, for forms with fewer hydrogen bonds, whose softer vibrations lower the free energy. ", "cluster": {"centre": "Si2", "centre's_charge": 0.56, "centre's_neighbours": [{"atoms": "Si2–Si8", "group": "SiH(Si)(Si), which leaves", "length_ang": 2.385, "bond_order": 0.92, "charge": -0.01}, {"atoms": "Si2–O1", "group": "OH", "length_ang": 1.675, "bond_order": 0.75, "charge": -0.89, "hydrogen_bonds_accepted": 0, "angle_from_the_leaving_atom": 115}, {"atoms": "Si2–Si3", "group": "SiH₂(Si)", "length_ang": 2.351, "bond_order": 0.97, "charge": 0.21, "angle_from_the_leaving_atom": 105}, {"atoms": "Si2–Si10", "group": "SiH₂(Si)", "length_ang": 2.359, "bond_order": 0.94, "charge": 0.19, "angle_from_the_leaving_atom": 104}], "highest_filled_eV": -8.771, "lowest_empty_eV": 0.024}, "etchant_with_its_waters": {"molecules": "HF₂⁻ + 3 H₂O", "highest_filled_eV": -11.33, "imaginary_modes_counted_as_real_per_cm": ["52i"]}}, "mechanism": "associative: the centre takes a new group, and the bond breaks afterwards", "lowest_path_found": [{"point": "the reactants' complex", "molecules": "Si₉H₁₄O + HF₂⁻ + 3 H₂O", "free_energy_at_25_C_kJ_per_mol": {"ωB97M-V": 25.2, "PBE0-D3(BJ)": 20.1, "r²SCAN-D4": 15.3, "LC-ωPBE-D3(BJ)": 28.3, "ωB97M-V in C-PCM": 24.5}, "energy_without_thermal_terms_by_ωB97M-V_kJ_per_mol": -48.9, "centre": "Si2", "centre's_charge": 0.56, "centre's_neighbours": [{"atoms": "Si2–Si9", "group": "SiH(Si)(Si), which leaves", "length_ang": 2.385, "bond_order": 0.93, "charge": -0.0}, {"atoms": "Si2–O1", "group": "OH", "length_ang": 1.664, "bond_order": 0.77, "charge": -0.89, "hydrogen_bonds_accepted": 1, "angle_from_the_leaving_atom": 115}, {"atoms": "Si2–Si3", "group": "SiH₂(Si)", "length_ang": 2.361, "bond_order": 0.94, "charge": 0.18, "angle_from_the_leaving_atom": 104}, {"atoms": "Si2–Si7", "group": "SiH₂(Si)", "length_ang": 2.353, "bond_order": 0.96, "charge": 0.21, "angle_from_the_leaving_atom": 105}]}, {"point": "saddle 1", "what": "Between the two ends of its descents, Si2–F11 forms, H30 moves from O15 to F12 and H35 moves from F11 to O15.", "unstable_mode_per_cm": "132i", "that_mode_mostly_changes": ["Si2–F11", "F12–H30", "F11–H35", "O15–H30"], "free_energy_at_25_C_kJ_per_mol": {"ωB97M-V": 59.5, "PBE0-D3(BJ)": 62.3, "r²SCAN-D4": 48.9, "LC-ωPBE-D3(BJ)": 69.1, "ωB97M-V in C-PCM": 53.9}, "energy_without_thermal_terms_by_ωB97M-V_kJ_per_mol": -17.6, "centre": "Si2", "centre's_charge": 0.69, "centre's_neighbours": [{"atoms": "Si2–Si9", "group": "SiH(Si)(Si), which leaves", "length_ang": 2.376, "bond_order": 0.91, "charge": 0.01}, {"atoms": "Si2–O1", "group": "OH", "length_ang": 1.684, "bond_order": 0.73, "charge": -0.88, "hydrogen_bonds_accepted": 1, "angle_from_the_leaving_atom": 123}, {"atoms": "Si2–Si3", "group": "SiH₂(Si)", "length_ang": 2.411, "bond_order": 0.86, "charge": 0.1, "angle_from_the_leaving_atom": 99}, {"atoms": "Si2–Si7", "group": "SiH₂(Si)", "length_ang": 2.351, "bond_order": 0.94, "charge": 0.2, "angle_from_the_leaving_atom": 109}, {"atoms": "Si2–F11", "group": "F", "length_ang": 2.166, "bond_order": 0.18, "charge": -0.68, "hydrogen_bonds_accepted": 1, "angle_from_the_leaving_atom": 78}], "other_changing_bonds": [{"atoms": "F11–H35", "length_ang": 1.47, "bond_order": 0.18}, {"atoms": "F12–H30", "length_ang": 1.162, "bond_order": 0.39}, {"atoms": "O15–H30", "length_ang": 1.187, "bond_order": 0.44}, {"atoms": "O15–H35", "length_ang": 1.025, "bond_order": 0.66}]}, {"point": "intermediate 1", "what": "an adduct", "molecules": "Si₉H₁₄OF⁻ + HF + 3 H₂O", "free_energy_at_25_C_kJ_per_mol": {"ωB97M-V": 43.7, "PBE0-D3(BJ)": 46.8, "r²SCAN-D4": 35.9, "LC-ωPBE-D3(BJ)": 57.0, "ωB97M-V in C-PCM": 41.8}, "energy_without_thermal_terms_by_ωB97M-V_kJ_per_mol": -33.5, "centre": "Si2", "centre's_charge": 0.78, "centre's_neighbours": [{"atoms": "Si2–Si9", "group": "SiH(Si)(Si), which leaves", "length_ang": 2.385, "bond_order": 0.9, "charge": -0.02}, {"atoms": "Si2–O1", "group": "OH", "length_ang": 1.715, "bond_order": 0.67, "charge": -0.84, "hydrogen_bonds_accepted": 1, "angle_from_the_leaving_atom": 123}, {"atoms": "Si2–Si3", "group": "SiH₂(Si)", "length_ang": 2.366, "bond_order": 0.92, "charge": 0.17, "angle_from_the_leaving_atom": 109}, {"atoms": "Si2–Si7", "group": "SiH₂(Si)", "length_ang": 2.479, "bond_order": 0.8, "charge": 0.04, "angle_from_the_leaving_atom": 96}, {"atoms": "Si2–F11", "group": "F", "length_ang": 1.877, "bond_order": 0.31, "charge": -0.62, "hydrogen_bonds_accepted": 2, "angle_from_the_leaving_atom": 86}]}, {"point": "saddle 2", "what": "Between the two ends of its descents, Si2–Si9 breaks.", "unstable_mode_per_cm": "47i", "that_mode_mostly_changes": ["Si2–Si9"], "free_energy_at_25_C_kJ_per_mol": {"ωB97M-V": 49.2, "PBE0-D3(BJ)": 54.4, "r²SCAN-D4": 46.4, "LC-ωPBE-D3(BJ)": 74.3, "ωB97M-V in C-PCM": 43.8}, "energy_without_thermal_terms_by_ωB97M-V_kJ_per_mol": -29.0, "centre": "Si2", "centre's_charge": 1.03, "centre's_neighbours": [{"atoms": "Si2–Si9", "group": "SiH(Si)(Si), which leaves", "length_ang": 3.21, "bond_order": 0.26, "charge": -0.38}, {"atoms": "Si2–O1", "group": "OH", "length_ang": 1.686, "bond_order": 0.7, "charge": -0.86, "hydrogen_bonds_accepted": 1, "angle_from_the_leaving_atom": 82}, {"atoms": "Si2–Si3", "group": "SiH₂(Si)", "length_ang": 2.353, "bond_order": 0.93, "charge": 0.15, "angle_from_the_leaving_atom": 82}, {"atoms": "Si2–Si7", "group": "SiH₂(Si)", "length_ang": 2.353, "bond_order": 0.94, "charge": 0.17, "angle_from_the_leaving_atom": 82}, {"atoms": "Si2–F11", "group": "F", "length_ang": 1.69, "bond_order": 0.52, "charge": -0.6, "hydrogen_bonds_accepted": 1, "angle_from_the_leaving_atom": 176}]}, {"point": "intermediate 2", "what": "an intermediate with the bond broken and a new group on the centre", "molecules": "Si₉H₁₄OF⁻ + HF + 3 H₂O", "free_energy_at_25_C_kJ_per_mol": {"ωB97M-V": 39.7, "PBE0-D3(BJ)": 41.5, "r²SCAN-D4": 30.2, "LC-ωPBE-D3(BJ)": 63.9, "ωB97M-V in C-PCM": 34.3}, "energy_without_thermal_terms_by_ωB97M-V_kJ_per_mol": -35.1, "centre": "Si2", "centre's_charge": 1.15, "centre's_neighbours": [{"atoms": "Si2–Si9", "group": "SiH(Si)(Si), which leaves", "length_ang": 4.048, "bond_order": 0, "charge": -0.43}, {"atoms": "Si2–O1", "group": "OH", "length_ang": 1.656, "bond_order": 0.73, "charge": -0.89, "hydrogen_bonds_accepted": 1, "angle_from_the_leaving_atom": 51}, {"atoms": "Si2–Si3", "group": "SiH₂(Si)", "length_ang": 2.36, "bond_order": 0.92, "charge": 0.14, "angle_from_the_leaving_atom": 84}, {"atoms": "Si2–Si7", "group": "SiH₂(Si)", "length_ang": 2.358, "bond_order": 0.92, "charge": 0.15, "angle_from_the_leaving_atom": 87}, {"atoms": "Si2–F11", "group": "F", "length_ang": 1.639, "bond_order": 0.61, "charge": -0.59, "hydrogen_bonds_accepted": 0, "angle_from_the_leaving_atom": 153}]}, {"point": "saddle 3", "what": "Between the two ends of its descents, H34 moves from O1 to Si9.", "unstable_mode_per_cm": "945i", "that_mode_mostly_changes": ["O1–H34", "Si9–H34"], "free_energy_at_25_C_kJ_per_mol": {"ωB97M-V": 52.3, "PBE0-D3(BJ)": 49.8, "r²SCAN-D4": 32.5, "LC-ωPBE-D3(BJ)": 69.3, "ωB97M-V in C-PCM": 39.3}, "energy_without_thermal_terms_by_ωB97M-V_kJ_per_mol": -4.4, "centre": "Si2", "centre's_charge": 1.15, "centre's_neighbours": [{"atoms": "Si2–Si9", "group": "SiH(Si)(Si), which leaves", "length_ang": 3.943, "bond_order": 0, "charge": -0.22}, {"atoms": "Si2–O1", "group": "OH", "length_ang": 1.632, "bond_order": 0.8, "charge": -0.93, "hydrogen_bonds_accepted": 2, "angle_from_the_leaving_atom": 47}, {"atoms": "Si2–Si3", "group": "SiH₂(Si)", "length_ang": 2.362, "bond_order": 0.91, "charge": 0.14, "angle_from_the_leaving_atom": 87}, {"atoms": "Si2–Si7", "group": "SiH₂(Si)", "length_ang": 2.362, "bond_order": 0.91, "charge": 0.14, "angle_from_the_leaving_atom": 86}, {"atoms": "Si2–F11", "group": "F", "length_ang": 1.646, "bond_order": 0.6, "charge": -0.59, "hydrogen_bonds_accepted": 0, "angle_from_the_leaving_atom": 154}], "other_changing_bonds": [{"atoms": "O1–H34", "length_ang": 1.233, "bond_order": 0.39}, {"atoms": "Si9–H34", "length_ang": 1.858, "bond_order": 0.52}]}, {"point": "the products' complex", "molecules": "Si₉H₁₅OF + F⁻ + 3 H₂O", "free_energy_at_25_C_kJ_per_mol": {"ωB97M-V": -68.8, "PBE0-D3(BJ)": -47.1, "r²SCAN-D4": -67.9, "LC-ωPBE-D3(BJ)": -52.6, "ωB97M-V in C-PCM": -66.3}, "energy_without_thermal_terms_by_ωB97M-V_kJ_per_mol": -135.9, "centre": "Si2", "centre's_charge": 1.15, "centre's_neighbours": [{"atoms": "Si2–Si9", "group": "SiH₂(Si)(Si), which leaves", "length_ang": 4.584, "bond_order": 0, "charge": 0.21}, {"atoms": "Si2–O1", "group": "OH", "length_ang": 1.625, "bond_order": 0.84, "charge": -0.91, "hydrogen_bonds_accepted": 1}, {"atoms": "Si2–Si3", "group": "SiH₂(Si)", "length_ang": 2.365, "bond_order": 0.92, "charge": 0.14}, {"atoms": "Si2–Si7", "group": "SiH₂(Si)", "length_ang": 2.352, "bond_order": 0.93, "charge": 0.17}, {"atoms": "Si2–F11", "group": "F", "length_ang": 1.647, "bond_order": 0.59, "charge": -0.6, "hydrogen_bonds_accepted": 0}]}], "barrier": {"at_25_C_kJ_per_mol": {"ωB97M-V": 59.5, "PBE0-D3(BJ)": 62.3, "r²SCAN-D4": 48.9, "LC-ωPBE-D3(BJ)": 74.3, "ωB97M-V in C-PCM": 53.9}, "range_over_the_methods_kJ_per_mol": 25.4, "that_range_as_percent_of_ωB97M-V's_barrier": 43, "by_ωB97M-V_it_runs": "from the separate reactants to saddle 1", "its_parts_by_ωB97M-V_kJ_per_mol": {"energy_in_a_vacuum": -104.5, "the_continuum": 87.0, "zero_point_energy": 9.3, "thermal_enthalpy": -7.5, "minus_T_times_entropy": 75.4}, "the_same_rise_by_the_structures'_B3LYP-D4_kJ_per_mol": 66.5}, "rates": [{"celsius": 25, "barrier_by_ωB97M-V_kJ_per_mol": 59.5, "log10_of_the_rate_per_second_with_1_mol_per_L_of_etchant": {"ωB97M-V": 2.4, "PBE0-D3(BJ)": 1.9, "r²SCAN-D4": 4.2, "LC-ωPBE-D3(BJ)": -0.2, "ωB97M-V in C-PCM": 3.3}, "log10_of_the_dilute_rate_constant_from_the_separate_reactants_by_ωB97M-V_L_per_mol_s": 2.4}, {"celsius": 80, "barrier_by_ωB97M-V_kJ_per_mol": 72.9, "log10_of_the_rate_per_second_with_1_mol_per_L_of_etchant": {"ωB97M-V": 2.1, "PBE0-D3(BJ)": 1.7, "r²SCAN-D4": 3.7, "LC-ωPBE-D3(BJ)": 0.0, "ωB97M-V in C-PCM": 2.9}}], "net_reaction": {"about": "That bond's reaction with the neutral reagent, between separate molecules in the continuum with no explicit water, each at 1 mol/L but for water, which is pure. Against eight measured equilibria, ωB97M-V's net reactions are 28 kJ/mol (109%) too favourable for the four in which HF replaces a borate's OH, and 6 (47%) off on average for the rest. Against the NBS tables (Wagman et al., J. Phys. Chem. Ref. Data 11, Suppl. 2, 1982), ωB97M-V in SMD hydrates a lone HF 14 kJ/mol (43%) too weakly, and a water 4 kJ/mol (16%) too strongly, which by itself makes the side with HF too high.", "smiles": "F + O[Si]12[SiH2][SiH]3[SiH2][SiH]([SiH2][SiH]1[SiH2]3)[SiH2]2 >> O[Si]1(F)[SiH2][SiH]2[SiH2][SiH2][SiH2][SiH]([SiH2]2)[SiH2]1", "free_energy_at_25_C_kJ_per_mol": {"ωB97M-V": -107.1, "PBE0-D3(BJ)": -84.9, "r²SCAN-D4": -102.9, "LC-ωPBE-D3(BJ)": -94.4, "CCSD(T)": -96.8, "ωB97M-V in C-PCM": -107.3}, "energy_without_thermal_terms_by_ωB97M-V_kJ_per_mol": -138.5}, "starts_in_the_search": 9679, "series": ["A bond across the dimer of a nine-atom cage cut from Si(100) and capped with H, in which what changes is the centre's groups", "Si–Si bonds of a centre with OH in cages cut from silicon, in which what changes is the site", "Si(OH)–Si across the dimer of a nine-atom cage cut from Si(100) and capped with H with each etchant"], "structures_ang": {"the separate cluster": ["O 1.632 2.404 2.066", "Si 0.720 1.364 1.121", "Si -0.657 0.031 2.483", "Si -0.992 -1.826 1.080", "Si -2.160 -1.159 -0.849", "Si -1.082 0.624 -1.941", "Si 1.153 0.042 -2.372", "Si 1.981 -0.185 -0.182", "Si 1.240 -2.302 0.526", "Si -0.736 2.389 -0.426", "H 2.243 3.008 1.614", "H 0.052 -0.396 3.721", "H -1.915 0.724 2.873", "H -1.702 -2.949 1.753", "H -3.542 -0.747 -0.473", "H -2.273 -2.315 -1.782", "H -1.847 1.025 -3.154", "H 1.828 1.151 -3.103", "H 1.306 -1.205 -3.169", "H 3.453 0.009 -0.069", "H 1.387 -3.340 -0.531", "H 1.971 -2.763 1.740", "H -0.075 3.524 -1.130", "H -1.987 2.892 0.205"], "the reactants' complex": ["O -0.764 0.475 -2.212", "Si -0.726 -0.372 -0.781", "Si -0.877 0.934 1.180", "Si 0.045 -0.535 2.769", "Si -1.296 -2.458 2.959", "Si -1.651 -3.472 0.867", "Si -2.521 -1.887 -0.634", "Si 0.415 -3.896 -0.168", "Si 1.223 -1.705 -0.454", "Si 2.039 -1.097 1.665", "F 0.139 4.406 -2.158", "F 1.363 4.611 -0.225", "O 1.297 2.022 -2.751", "O -2.168 2.979 -1.918", "O 2.871 2.356 -0.484", "H 0.049 1.026 -2.437", "H -2.273 1.339 1.499", "H -0.039 2.162 1.099", "H 0.255 0.080 4.109", "H -0.638 -3.431 3.877", "H -2.609 -2.092 3.559", "H -2.510 -4.680 1.018", "H -3.776 -1.244 -0.159", "H -2.795 -2.537 -1.946", "H 0.189 -4.575 -1.474", "H 1.331 -4.741 0.645", "H 2.227 -1.571 -1.546", "H 2.817 -2.184 2.319", "H 2.914 0.109 1.585", "H 0.775 4.535 -1.129", "H 0.871 2.906 -2.665", "H 1.909 1.994 -1.978", "H -1.366 3.542 -1.985", "H -1.824 2.075 -2.058", "H 2.741 1.758 0.268", "H 2.366 3.169 -0.257"], "saddle 1": ["O -2.042 -0.837 0.002", "Si -0.617 -0.023 0.378", "Si -1.569 2.175 0.660", "Si 0.238 3.644 0.332", "Si 1.914 3.262 1.933", "Si 2.427 0.972 2.086", "Si 0.412 -0.176 2.486", "Si 3.048 0.226 -0.051", "Si 1.040 0.500 -1.242", "Si 0.972 2.799 -1.731", "F 0.323 -1.951 0.080", "F -1.585 -4.961 -1.218", "O -2.556 -3.415 0.735", "O -2.201 -1.269 -2.712", "O -0.367 -3.118 -2.013", "H -2.102 -1.796 0.249", "H -2.246 2.430 1.970", "H -2.578 2.530 -0.389", "H -0.099 5.098 0.296", "H 3.142 4.035 1.584", "H 1.459 3.753 3.266", "H 3.469 0.755 3.132", "H 0.679 -1.556 2.979", "H -0.358 0.528 3.553", "H 3.488 -1.197 -0.004", "H 4.176 1.023 -0.612", "H 0.996 -0.351 -2.464", "H -0.031 3.127 -2.787", "H 2.285 3.339 -2.186", "H -0.974 -4.066 -1.639", "H -2.217 -4.056 0.063", "H -2.095 -3.645 1.555", "H -2.290 -1.025 -1.759", "H -3.066 -1.624 -2.966", "H -0.040 -2.645 -1.164", "H -1.035 -2.487 -2.400"], "intermediate 1": ["O -0.559 -2.153 0.621", "Si -0.212 -0.480 0.470", "Si -1.567 1.300 1.241", "Si -0.314 3.178 0.563", "Si 1.510 3.422 2.024", "Si 2.708 1.409 2.162", "Si 1.230 -0.391 2.484", "Si 3.458 0.837 0.016", "Si 1.410 0.396 -1.042", "Si 0.514 2.515 -1.531", "F -1.344 -0.581 -1.023", "F -3.502 -4.246 -1.138", "O -3.928 -1.481 -0.722", "O -0.932 -1.975 -3.284", "O -1.152 -3.876 -1.348", "H -0.095 -2.597 1.345", "H -1.747 1.323 2.722", "H -2.929 1.380 0.637", "H -1.104 4.443 0.519", "H 2.396 4.528 1.558", "H 1.011 3.807 3.376", "H 3.813 1.543 3.157", "H 2.118 -1.592 2.659", "H 0.534 -0.249 3.804", "H 4.322 -0.377 0.091", "H 4.243 1.899 -0.676", "H 1.560 -0.419 -2.284", "H -0.603 2.414 -2.514", "H 1.510 3.478 -2.085", "H -2.468 -4.104 -1.237", "H -3.863 -2.446 -0.857", "H -3.008 -1.160 -0.816", "H -1.050 -1.349 -2.534", "H -0.028 -1.817 -3.597", "H -0.912 -3.260 -0.602", "H -1.022 -3.320 -2.159"], "saddle 2": ["O -1.225 1.102 1.713", "Si -1.094 0.600 0.109", "Si 0.169 -1.348 -0.272", "Si 1.989 -1.004 -1.714", "Si 1.311 0.268 -3.565", "Si 0.641 2.418 -2.906", "Si -1.266 2.262 -1.549", "Si 2.147 3.344 -1.373", "Si 1.836 1.870 0.434", "Si 3.372 0.244 -0.297", "F -2.660 -0.035 0.050", "F -0.501 -2.459 3.857", "O -2.128 -0.740 3.527", "O -1.715 -4.056 1.937", "O -3.653 -2.080 1.737", "H -1.762 -0.030 2.942", "H -0.741 -2.426 -0.770", "H 0.693 -1.816 1.043", "H 2.519 -2.319 -2.185", "H 2.448 0.381 -4.526", "H 0.204 -0.419 -4.292", "H 0.331 3.232 -4.120", "H -2.500 2.004 -2.354", "H -1.476 3.571 -0.863", "H 3.514 3.512 -1.959", "H 1.657 4.730 -1.094", "H 2.590 2.556 1.557", "H 4.632 0.678 -0.979", "H 3.805 -0.689 0.790", "H -1.163 -3.578 2.591", "H -1.187 -1.678 3.725", "H -2.798 -1.200 2.950", "H -1.160 -4.125 1.145", "H -0.416 1.549 2.016", "H -3.405 -1.488 1.003", "H -3.010 -2.827 1.691"], "intermediate 2": ["O -0.755 1.832 0.855", "Si -1.598 0.519 1.409", "Si -0.229 -1.369 1.773", "Si 0.242 -2.513 -0.223", "Si -1.811 -3.044 -1.228", "Si -2.871 -1.056 -1.885", "Si -3.492 0.082 0.073", "Si -1.403 0.214 -3.213", "Si 0.513 0.896 -2.024", "Si 1.517 -1.210 -1.709", "F -2.109 1.045 2.874", "F 2.239 1.532 3.750", "O 1.261 3.091 2.217", "O 2.824 2.491 0.095", "O 3.653 0.348 1.654", "H 1.784 2.216 3.108", "H 1.017 -0.947 2.469", "H -0.982 -2.272 2.693", "H 0.937 -3.781 0.158", "H -2.677 -3.826 -0.299", "H -1.569 -3.896 -2.428", "H -4.129 -1.393 -2.618", "H -4.179 1.370 -0.231", "H -4.429 -0.761 0.871", "H -1.181 -0.609 -4.446", "H -2.197 1.392 -3.686", "H 1.338 1.384 -3.201", "H 1.740 -2.083 -2.907", "H 2.870 -1.082 -1.078", "H 2.092 2.151 -0.463", "H 1.884 3.026 1.441", "H 0.434 2.690 1.853", "H 3.174 1.687 0.552", "H -0.284 1.713 -0.029", "H 3.204 -0.460 1.361", "H 3.171 0.624 2.461"], "saddle 3": ["O -0.113 1.192 0.859", "Si -1.258 0.176 1.427", "Si -0.310 -1.857 2.166", "Si 0.322 -3.201 0.343", "Si -1.588 -3.556 -0.973", "Si -2.288 -1.522 -1.910", "Si -2.988 -0.124 -0.153", "Si -0.508 -0.571 -3.118", "Si 1.231 -0.043 -1.623", "Si 1.987 -2.170 -0.959", "F -1.917 0.912 2.744", "F 3.997 0.992 1.489", "O 2.000 2.149 2.220", "O 1.756 4.659 1.159", "O -0.571 3.748 0.034", "H 3.156 1.484 1.782", "H 0.863 -1.566 3.041", "H -1.315 -2.593 2.987", "H 0.786 -4.515 0.884", "H -2.681 -4.160 -0.157", "H -1.268 -4.521 -2.065", "H -3.471 -1.777 -2.789", "H -3.416 1.205 -0.675", "H -4.165 -0.746 0.522", "H -0.182 -1.517 -4.230", "H -1.042 0.658 -3.783", "H 2.336 0.503 -2.495", "H 2.341 -3.131 -2.051", "H 3.209 -2.069 -0.103", "H 1.542 5.359 1.795", "H 1.996 3.091 1.909", "H 1.206 1.748 1.774", "H 0.897 4.439 0.717", "H 0.490 0.794 -0.140", "H -0.571 3.730 -0.935", "H -0.464 2.801 0.306"], "the products' complex": ["O 0.210 0.647 2.105", "Si 1.342 1.492 1.302", "Si 2.785 0.150 -0.005", "Si 1.959 -0.350 -2.149", "Si 1.075 1.578 -3.153", "Si -0.697 2.409 -1.857", "Si 0.215 3.207 0.153", "Si -2.355 0.766 -1.581", "Si -1.557 -1.324 -0.861", "Si 0.278 -1.987 -2.162", "F 2.331 2.210 2.407", "F 0.380 -1.595 3.086", "O -2.551 0.771 2.560", "O -2.210 -1.928 3.361", "O 1.176 -3.490 1.461", "H -1.148 -1.263 0.560", "H 3.107 -1.105 0.733", "H 4.054 0.911 -0.184", "H 3.108 -0.843 -2.966", "H 0.594 1.239 -4.522", "H 2.127 2.625 -3.282", "H -1.321 3.564 -2.569", "H 1.180 4.293 -0.179", "H -0.843 3.774 1.035", "H -2.984 0.563 -2.918", "H -3.414 1.265 -0.662", "H -2.656 -2.323 -0.984", "H 0.815 -3.294 -1.694", "H -0.171 -2.160 -3.573", "H 0.338 -0.298 2.503", "H -2.579 -0.170 2.843", "H -1.602 0.894 2.346", "H -2.493 -2.525 2.653", "H -1.223 -1.858 3.256", "H 1.836 -3.092 0.876", "H 0.895 -2.752 2.064"]}, "run_times": ["search by a learned potential (OrbMol-v2) plus a model of solvation (36 atoms): 966 s on 32 vCPUs (AMD EPYC).", "convergence of saddles, with the descents to their ends, by B3LYP-D4 in C-PCM water, in PySCF, 3 runs (36 atoms): 1,422 to 2,247 s each on 16 vCPUs (AMD EPYC, Intel Xeon).", "relaxation of the lowest candidates by B3LYP-D4 in C-PCM water, in PySCF, 6 runs (24 to 36 atoms): 134 to 1,317 s each on 16 vCPUs (AMD EPYC).", "vibrations by B3LYP-D4 in C-PCM water, in PySCF, 16 runs (24 to 36 atoms): 649 to 1,467 s each on 32 vCPUs (AMD EPYC, Intel Xeon).", "search by a learned potential (OrbMol-v2) plus a model of solvation, 3 runs (12 to 26 atoms): 40 to 658 s each on 16 vCPUs (AMD EPYC).", "relaxation of the lowest candidates by B3LYP-D4 in C-PCM water, in PySCF, 2 runs (2 to 12 atoms): 12 to 105 s each on 4 vCPUs (AMD EPYC).", "vibrations by B3LYP-D4 in C-PCM water, in PySCF, 2 runs (2 to 12 atoms): 7 to 189 s each on 4 vCPUs (AMD EPYC).", "search by a learned potential (OrbMol-v2) plus a model of solvation (2 atoms): 11 s on 4 vCPUs (AMD EPYC).", "def2-TZVPD single points in PySCF, in four functionals in SMD water, and in ωB97M-V also in C-PCM and a vacuum, 8 runs (26 to 36 atoms): 692 to 2,254 s each on 8 vCPUs (AMD EPYC, Intel Xeon).", "def2-TZVPD single points in PySCF, in four functionals in SMD water, and in ωB97M-V also in C-PCM and a vacuum, 3 runs (2 to 24 atoms): 11 to 795 s each on 4 vCPUs (AMD EPYC, Intel Xeon)."]}